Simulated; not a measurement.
{"formula": "Y2PtAg", "space_group": "Fm-3m", "property": "relaxed structure and formation energy", "method": {"name": "r²SCAN", "program": "dft", "known_error": "On alloys and other crystals with few anions or none in our tests, it missed measured formation enthalpies by 0.05 eV per atom and volumes by 1.5% on average. Its competing phases and elements may have used any of our builds. Put on one zero, their energies agreed within 0.13 meV per atom in nine of ten, but about one magnetic run in fifty ended in another state."}, "notes": ["A learned potential took the relaxation's first steps, and DFT finished it. No distortion of lower symmetry was looked for, except any that an order of spins or orbitals brings, so the crystal may be unstable against one.", "The values with spin–orbit coupling rest on a further run, with no atom moved. All the others leave it out.", "The hull is built from a list of measured and predicted phases of these elements, in the same method. Most of those were relaxed by a learned potential and then loosely by DFT, which in a few left the potential's cell as it was.", "In our tests the cohesive energies of 22 transition metals missed by 0.4 eV per atom on average, and a compound carries its elements' errors in proportion.", "The states at the Fermi level are averaged over about 0.1 eV.", "The formation energy is relative to hcp Y (ferromagnetic in r²SCAN, unlike the real metal; the moments lower that metal by about 40 meV per Y atom), fcc Pt and fcc Ag."], "values": {"formation_energy_eV_per_atom": -0.815, "energy_above_hull_meV_per_atom": 36, "cohesive_energy_eV_per_atom": 5.01, "band_gap_eV": 0.0, "states_at_fermi_level_per_eV_per_atom": 0.61, "unenhanced_sommerfeld_coefficient_mJ_per_K2_per_mol_of_atoms": 1.44, "density_g_per_cm3": 8.99, "volume_Å3_per_atom": 22.21, "magnetic_order": "none", "formation_energy_with_spin_orbit_eV_per_atom": -0.805, "band_gap_with_spin_orbit_eV": 0.0, "states_at_fermi_level_with_spin_orbit_per_eV_per_atom": 0.64, "dimensions_of_bonding": 3, "is_polar": false, "nearest_neighbours_Å": {"Y–Ag": 3.07, "Y–Pt": 3.07}, "neighbours": {"Y": "4 Pt at 3.07 Å, 4 Ag at 3.07 Å and 6 Y at 3.54 Å", "Pt": "8 Y at 3.07 Å and 6 Ag at 3.54 Å", "Ag": "8 Y at 3.07 Å and 6 Pt at 3.54 Å"}, "lowest_mixture_of_other_formulas": [{"formula": "Y4Pt3Ag", "space_group": "Pm", "share_of_atoms": 0.667, "formation_energy_eV_per_atom": -1.104, "structure_is_by_analogy": true}, {"formula": "YAg", "space_group": "Pm-3m", "share_of_atoms": 0.333, "formation_energy_eV_per_atom": -0.323, "structure_is_from": "the Materials Project"}], "energy_above_that_mixture_meV_per_atom": 29}, "structure": {"cell": {"a": 7.083}, "sites": [["Y", "8c", 0.25, 0.25, 0.25], ["Pt", "4a", 0, 0, 0], ["Ag", "4b", 0.5, 0.5, 0.5]], "relaxed_in": "r²SCAN", "before_relaxation": {"source": "a calculated one from the Alexandria database", "space_group": "Fm-3m", "cell": {"a": 7.12}, "sites": [["Y", "8c", 0.25, 0.25, 0.25], ["Pt", "4a", 0, 0, 0], ["Ag", "4b", 0.5, 0.5, 0.5]]}}, "notes_on_the_results": {"notes": ["The crystal lies 36 meV per atom above another structure of this formula, one built by analogy with a form of Nd₂PtAg, in space group P2_1/m. That structure has a formation energy of −0.851 eV per atom and 23.2 Å³ per atom, and is listed with 8 atoms in its primitive cell. On its own mesh of k-points, that structure's gap is zero in r²SCAN.", "The relaxed crystal is itself among the listed phases, one built by analogy.", "No lower state came from starting with parallel or opposed spins."]}, "run_times": {"relaxation_and_ground_state": ["The learned potential PET-MAD, first guess at the structure, which DFT may not use (4 atoms): 15 s on 4 vCPUs (AMD EPYC).", "r²SCAN single point, 12 runs: from 5 s (4 atoms, 7×7×7 k-mesh, light settings) to 30 s (8 atoms, 256 k-points, spin-polarised, light settings) on 4 vCPUs (Intel Xeon), summing to 2.5 min.", "r²SCAN relaxation, 2 runs (4 atoms, 4 steps): 12 s (432 k-points) and 17 s (13×13×13 k-mesh) on 4 vCPUs (Intel Xeon).", "r²SCAN single point with band energies (4 atoms, 8×8×8 k-mesh, bands at 96 k-points): 11 s on 4 vCPUs (Intel Xeon).", "r²SCAN single point with density of states (4 atoms, 12×12×12 k-mesh): 14 s on 4 vCPUs (Intel Xeon).", "r²SCAN+SOC single point with density of states (4 atoms, 12×12×12 k-mesh): 13 s on 16 vCPUs (Intel Xeon).", "Together these used 18 vCPU-minutes."]}}